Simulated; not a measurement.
{"formula": "Ba2Pt6GaSb", "space_group": "C2/m", "property": "Bader charges", "method": {"name": "r²SCAN, with Bader's analysis of the density", "program": "our DFT code", "known_error": "In our tests on over 100 crystals, our DFT code's and VASP's mean charges of an element differed by 0.01 e in the median, and by about 0.3 e at most, in perchlorates, where our DFT code's match a calculation with all the electrons."}, "notes": ["Sites are numbered by element in the order of the structure's list, and are given only where an element's atoms differ by 0.05 e or more.", "A Bader charge is not an oxidation state: in a salt it's usually smaller, and in an alloy it also counts how the atoms share the space.", "Our own script averages the atoms' charges, and gives any maximum of the density on a bond between two like atoms of a non-metal or metalloid to those atoms.", "Electrons between the atoms, as in an electride, count as an atom's unless the density has a maximum there.", "The values leave out spin–orbit coupling."], "structure": {"cell": {"a": 12.662, "b": 5.662, "c": 8.608, "beta": 131.72}, "sites": [["Ba", "4i", 0.2565, 0, 0.6997], ["Pt", "4i", 0.2452, 0, 0.1183], ["Pt", "8j", 0.0332, 0.2432, 0.7848], ["Ga", "2a", 0, 0, 0], ["Sb", "2d", 0, 0.5, 0.5]], "relaxed_in": "r²SCAN", "starting_structure": "a calculated one from the Alexandria database"}, "values": {"mean_charges_e": {"Ba": 1.39, "Pt": -0.66, "Ga": 0.65, "Sb": 0.55}, "charges_of_unlike_sites_e": {"Pt1": -0.59, "Pt2": -0.7}, "mean_basin_volumes_Å3": {"Ba": 26.0, "Pt": 23.9, "Ga": 14.0, "Sb": 21.2}}, "ground_state": {"method": "r²SCAN", "program": "our DFT code", "energy_above_hull_meV_per_atom": 51, "magnetic_order": "none"}, "run_times": {"this_property": ["Our DFT code, r²SCAN single point with Bader charges (10 atoms, 384 k-points): 18 s on 16 vCPUs (Intel Xeon)."]}}